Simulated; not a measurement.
{"formula": "MgSiTeO6", "space_group": "P-31c", "property": "effective masses", "method": {"name": "r²SCAN without spin–orbit coupling or phonons, as the bare bands' conductivity masses, averaged over each edge's carriers at 300 K", "program": "The DFT code and BoltzTraP2 26.3.1", "known_error": "We have no test on bands as narrow as its holes', whose masses depend strongly on the functional, and whose real carriers often hop as small polarons, while in our tests the electrons' masses of 12 semiconductors were 8% off HSE06's."}, "notes": ["A carrier's mass is the harmonic mean over directions.", "The distance to the next band is the least at one k-point, among the states within 0.1 eV of the edge.", "Coordinates of k are in the reciprocal axes of the conventional cell.", "The remaining notes are on the crystal's structure and ground state.", "The gap in r²SCAN is typically 20 to 30% too narrow, by our tests."], "caution": "Some of these results are doubtful; see the notes after them.", "values": {"electron_mass_mₑ": 0.53, "electron_masses_by_direction_mₑ": {"in the ab plane": 0.45, "along c": 0.79}, "electron_density_of_states_mass_mₑ": 0.53, "effective_density_of_conduction_states_at_300_K_per_cm3": 9.7e+18, "conduction_bottom_at": "Γ", "distance_to_the_next_conduction_band_eV": 0.55, "hole_mass_mₑ": 5.3, "hole_masses_by_direction_mₑ": {"in the ab plane": 12, "along c": 2.5}, "hole_density_of_states_mass_mₑ": 17, "effective_density_of_valence_states_at_300_K_per_cm3": 1.7e+21, "valence_top_at": "near k = (0.67, −0.33, 0.4)", "distance_to_the_next_valence_band_eV": 0.0}, "structure": {"cell": {"a": 4.851, "c": 9.052}, "sites": [["Mg", "2b", 0, 0, 0], ["Si", "2c", "1/3", "2/3", 0.25], ["Te", "2d", "2/3", "1/3", 0.25], ["O", "12i", 0.0199, 0.3707, 0.1381]], "relaxed_in": "r²SCAN", "starting_structure": "a calculated one from the Alexandria database"}, "ground_state": {"method": "r²SCAN", "program": "dft", "energy_above_hull_meV_per_atom": 49, "magnetic_order": "none"}, "notes_on_the_results": {"notes": ["HSE06 puts the valence top near k = (0.23, 0.11, 0.01), so the holes' masses may differ from these."]}, "run_times": {"this_property": ["r²SCAN single point with band energies, 3 runs (18 atoms, 75 k-points): from 7 s (bands at 1 k-point) to 15 s (bands at 50 k-points) on 4 vCPUs (AMD EPYC), summing to 33 s.", "r²SCAN single point with band energies, 4 runs (18 atoms, 75 k-points): from 14 s (bands at 284 k-points) to 21 s (bands at 320 k-points) on 16 vCPUs (AMD EPYC), summing to 64 s.", "BoltzTraP2, band interpolation and Boltzmann transport (18 atoms, 8 bands, 593 irreducible k-points): 58 s on 4 vCPUs (AMD EPYC).", "Together these used 23 vCPU-minutes."]}}